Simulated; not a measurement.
{"formula": "CrRh4ZnGa2", "space_group": "P4/mmm", "property": "orbital make-up of the electronic states", "method": {"name": "r²SCAN, with Löwdin's projections of the states", "program": "our DFT code", "known_error": "In our tests on 61 crystals, our DFT code and VASP agreed within 0.05 eV on a centre and 1 point on a share nine times in ten, but another choice of orbitals often changes a share by 10 to 60% of itself, and typically moves a centre by 0.1 eV, or by 0.3 for an early metal's d and 0.7 for a metal's p."}, "notes": ["Our DFT code projects the states on free atoms' orbitals, made orthogonal by Löwdin's method, and our own script averages over energy, so counts and shares are approximate.", "A shell's centre is the mean energy of the middle 80% of its filled states, over all its element's atoms, and its marks are the means around their 10% and 90% points. Its count includes its share of the bonds, so a formally empty shell has one too.", "In our tests against measurement (in arXiv:1505.05245 and arXiv:2007.11150), r²SCAN put the d states of Zn and Cd 1.6 to 3.2 eV too high.", "Energies are from the Fermi level, and states are counted down to −12 eV, or −17 for Cr 3d, Zn 3d, Ga 4s and Ga 4p. A shell may have gaps between its marks, so its centre is a mean and needn't be a level. Weight in a distant band can pull a mark far out, and the centre too.", "Densities of states are of both spins, and are converged to about 5%, except beside narrow peaks and in dips. Those at the Fermi level are averaged over about 0.1 eV, so beside a steep edge they take in its tail.", "The rest of the states lies in shells that aren't named, such as most elements' outer s, or in no orbital, as between the atoms. Most metals' empty p shells aren't projected on, so their neighbours' counts and shares take in part of that weight.", "The remaining notes are on the crystal's structure and ground state.", "r²SCAN can give a metal moments that are too large, or that the real one lacks, and can choose the wrong order."], "values": {"filled_shells": {"Cr 3d": {"electrons_per_atom": 4.8, "centre_eV": -2.3, "lower_mark_eV": -4.8, "upper_mark_eV": -0.7}, "Rh 4d": {"electrons_per_atom": 8.5, "centre_eV": -2.9, "lower_mark_eV": -5.2, "upper_mark_eV": -1.2}, "Zn 3d": {"electrons_per_atom": 10.0, "centre_eV": -7.38, "lower_mark_eV": -7.6, "upper_mark_eV": -6.4}, "Ga 4s": {"electrons_per_atom": 1.2, "centre_eV": -7.54, "lower_mark_eV": -9.2, "upper_mark_eV": -2.5}, "Ga 4p": {"electrons_per_atom": 2.3, "centre_eV": -4.14, "lower_mark_eV": -6.8, "upper_mark_eV": -1.4}}, "states_at_the_fermi_level_per_eV_per_atom": 0.62, "mean_states_per_eV_per_atom_in_ranges_from_the_fermi_level": {"−1.5 to 0 eV": 0.67, "−0.3 to 0 eV": 0.29, "0 to 0.3 eV": 0.56, "0 to 1.5 eV": 0.48}, "shares_at_the_fermi_level_percent": {"Rh 4d": 63, "Cr 3d": 29, "Ga 4p": 5, "Ga 4s": 1, "the rest": 3}, "states_at_the_fermi_level_per_eV_per_atom_of_its_element": {"Cr 3d": 1.46, "Rh 4d": 0.78, "Zn 3d": 0.009, "Ga 4s": 0.02, "Ga 4p": 0.11}}, "structure": {"cell": {"a": 4.234, "c": 6.001}, "sites": [["Cr", "1a", 0, 0, 0], ["Rh", "4i", 0, 0.5, 0.2496], ["Zn", "1d", 0.5, 0.5, 0.5], ["Ga", "1b", 0, 0, 0.5], ["Ga", "1c", 0.5, 0.5, 0]], "relaxed_in": "r²SCAN", "starting_structure": "a calculated one from the Open Quantum Materials Database"}, "ground_state": {"method": "r²SCAN", "program": "our DFT code", "energy_above_hull_meV_per_atom": 0, "magnetic_order": "antiferromagnetic"}, "notes_on_the_results": {"notes": ["Within 1.5 eV of the Fermi level the density of states, per eV and atom and averaged over about 0.1 eV, is highest (1.34) at the lower end of that range. Within 1.5 eV of the Fermi level it is lowest (0.21) at −0.20 eV."]}, "run_times": {"this_property": ["Our DFT code, r²SCAN single point with density of states (16 atoms, 225 k-points, 1,600-point k-mesh for the density of states, spin-polarised): 61 s on 16 vCPUs (AMD EPYC)."]}}